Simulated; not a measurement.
{"formula": "TiPdAu6", "space_group": "C2/m", "property": "relaxed structure and formation energy", "method": {"name": "r²SCAN", "program": "our DFT code", "known_error": "On alloys and other crystals with few anions or none in our tests, it missed measured formation enthalpies by 0.05 eV per atom and volumes by 1.5% on average. Its competing phases and elements may have used any of our builds. Put on one zero, their energies agreed within 0.13 meV per atom in nine of ten, but about one magnetic run in fifty ended in another state."}, "notes": ["A learned potential took the relaxation's first steps, and DFT finished it. No distortion of lower symmetry was looked for, except any that an order of spins or orbitals brings, so the crystal may be unstable against one.", "The values with spin–orbit coupling rest on a further run, with no atom moved and the spins started along c. All the others leave it out. In our tests on six compounds, our DFT code and VASP differed by 0.01 eV per atom on average in the coupling's effect on the formation energy.", "The hull is built from a list of measured and predicted phases of these elements, in the same method. Most of those were relaxed by a learned potential and then loosely by DFT, which in a few left the potential's cell as it was.", "In our tests the cohesive energies of 22 transition metals missed by 0.4 eV per atom on average, and a compound carries its elements' errors in proportion.", "The states at the Fermi level are averaged over about 0.1 eV.", "A label such as Au1 counts that element's sites, in the structure's order.", "The formation energy is relative to ω-Ti (lower in r²SCAN than its usual form), fcc Pd (ferromagnetic in r²SCAN, unlike the real metal; the moments lower that metal by about 10 meV per Pd atom) and fcc Au.", "Our list of phases has no other structure of this formula, so none was compared."], "caution": "Some of these results are doubtful; see the notes after them.", "values": {"formation_energy_eV_per_atom": -0.206, "energy_above_hull_meV_per_atom": 38, "cohesive_energy_eV_per_atom": 3.87, "band_gap_eV": 0.0, "states_at_fermi_level_per_eV_per_atom": 0.51, "unenhanced_sommerfeld_coefficient_mJ_per_K2_per_mol_of_atoms": 1.2, "density_g_per_cm3": 16.43, "volume_Å3_per_atom": 16.88, "magnetic_order": "ferromagnetic", "kind_of_order_is_decided_in_this_method": false, "net_moment_μB_per_formula_unit": 0.47, "formation_energy_with_spin_orbit_eV_per_atom": -0.224, "band_gap_with_spin_orbit_eV": 0.0, "states_at_fermi_level_with_spin_orbit_per_eV_per_atom": 0.55, "dimensions_of_bonding": 3, "is_polar": false, "nearest_neighbours_Å": {"Au–Au": 2.83, "Ti–Au": 2.84, "Pd–Au": 2.87}, "neighbours": {"Ti": "12 Au at 2.84 to 2.89 Å [cuboctahedron]", "Pd": "12 Au (6 at 2.87, 2 at 2.89 and 4 at 2.93 Å) [cuboctahedron]", "Au1": "8 Au at 2.83 to 2.94 Å, 1 Ti at 2.84 Å and 3 Pd at 2.87 Å [cuboctahedron]", "Au2": "8 Au at 2.84 to 2.92 Å, 3 Ti (2 at 2.85 and 1 at 2.87 Å) and 1 Pd at 2.89 Å [cuboctahedron]", "Au3": "8 Au at 2.83 to 2.91 Å, 2 Ti at 2.89 Å and 2 Pd at 2.93 Å [cuboctahedron]"}, "lowest_mixture_of_other_formulas": [{"formula": "Ti2Pd3Au6", "space_group": "C2/m", "share_of_atoms": 0.458, "formation_energy_eV_per_atom": -0.395, "structure_is_by_analogy": true}, {"formula": "Au", "share_of_atoms": 0.333}, {"formula": "TiAu4", "space_group": "I4/m", "share_of_atoms": 0.208, "formation_energy_eV_per_atom": -0.305, "structure_is_from": "the Materials Project"}], "energy_above_that_mixture_meV_per_atom": 38}, "structure": {"cell": {"a": 8.983, "b": 4.091, "c": 8.305, "beta": 117.74}, "sites": [["Ti", "2a", 0, 0, 0], ["Pd", "2c", 0, 0, 0.5], ["Au", "4i", 0.2468, 0, 0.3715], ["Au", "4i", 0.2512, 0, 0.8778], ["Au", "4i", 0.4984, 0, 0.7526]], "relaxed_in": "r²SCAN", "before_relaxation": {"source": "a calculated one from the Alexandria database", "space_group": "C2/m", "cell": {"a": 9.064, "b": 4.125, "c": 8.376, "beta": 117.72}, "sites": [["Ti", "2a", 0, 0, 0], ["Pd", "2c", 0, 0, 0.5], ["Au", "4i", 0.2473, 0, 0.3716], ["Au", "4i", 0.2511, 0, 0.8775], ["Au", "4i", 0.4984, 0, 0.7537]]}}, "notes_on_the_results": {"notes": ["Another state ties with parallel spins, which are shown by convention.", "The magnetic order is undecided, since the lowest states are too close to rank with confidence. DFT often gives a metal weak moments that the real one lacks, so this one's may not be real."]}, "run_times": {"relaxation_and_ground_state": ["The learned potential PET-MAD, first guess at the structure, which DFT may not use (8 atoms): 13 s on 4 vCPUs (AMD EPYC).", "Our DFT code, r²SCAN single point, 2 runs (8 atoms): 16 s (288 k-points, light settings) and 17 s (81 k-points, spin-polarised) on 4 vCPUs (Intel Xeon).", "Our DFT code, r²SCAN single point, 10 runs (spin-polarised): from 6 s (8 atoms, 300 k-points, light settings) to 41 s (16 atoms, 384 k-points) on 16 vCPUs, summing to 2.9 min.", "Our DFT code, r²SCAN relaxation (8 atoms, 288 k-points, spin-polarised, 6 steps): 15 s on 16 vCPUs (AMD EPYC).", "Our DFT code, r²SCAN single point, 2 runs (16 atoms, spin-polarised, light settings): 49 s (150 k-points) and 65 s (144 k-points) on 16 vCPUs (AMD EPYC).", "Our DFT code, r²SCAN single point with band energies (8 atoms, 768 k-points, bands at 482 k-points, spin-polarised): 1.7 min on 16 vCPUs (Intel Xeon).", "Our DFT code, r²SCAN single point with density of states (8 atoms, 189 k-points, 1,512-point k-mesh for the density of states, spin-polarised): 19 s on 16 vCPUs (AMD EPYC).", "Our DFT code, r²SCAN+SOC single point with density of states (8 atoms, 189 k-points, 1,512-point k-mesh for the density of states): 2.2 min on 16 vCPUs (Intel Xeon).", "Together these used 2.6 vCPU-hours."]}}